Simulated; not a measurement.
{"step": "CF2C(O)O* → CFC(O)O* + F*", "face": "Ru(0001)", "about": "Part of a network of reactions for the thermal atomic layer deposition of Ru on itself. The slab was cut from the crystal at rev-vdW-DF2's lattice (a = 2.711, c = 4.276 Å), and is 6.4 Å thick, with its lowest 50% of atoms held. In rev-vdW-DF2's tests of this slab with Cl, CO and an adatom, a finer k-mesh than the energies' moved an energy of adsorption by up to 0.01 eV (0.5%), a wider cell (where the site was the same) by 0.01 eV (0.6%), and more held layers by 0.07 eV (3.3%), where the percentages are of those energies' mean size.", "method": "Plane-wave PAW DFT in our DFT code. rev-vdW-DF2 made the structures and vibrations, from starts that learned potentials proposed, and r²SCAN+rVV10, optB88-vdW and RPBE are single points on those structures. optB88-vdW is close kin to rev-vdW-DF2, so their agreement shows little, and RPBE has no dispersion, so it binds large fragments too weakly. A star marks what is adsorbed. Each fragment is alone in its cell on a clean face, where a film that grows is crowded and rough. Energies are electronic, with no zero-point energy unless they say so. The slab is Ru64, with its lowest 32 atoms held, in a cell of 1.02 nm² by 22.5 Å, with a dipole correction. Its k-mesh is 2×2 shifted for structures and 3×3 shifted for energies, which are extrapolated from a Gaussian smearing of 0.2 eV. Each energy had a search for lower electronic states. rev-vdW-DF2's also tested for a magnet, and the other methods have spin only where it found one. Wavenumbers are with the slab held still, so by the reduced mass the stretch of a bond to one of its atoms is too low, by up to about half where that atom is much the lighter. Reactants and products are each at their lowest found, and apart, from runs that aren't among those timed here. Atoms count as bonded within 1.22 times the sum of their covalent radii plus 0.1 Å, and hollows of different stacking aren't told apart.", "search": "The learned potential PET-MAD began 18 scans and 40 guesses with the bonds half made, and refined the lowest, which it also tried at 24 other places. Another learned potential climbed from 32 copies of the lowest tops. DFT tried 2 of the lowest paths, and a lower one may exist. Moves between sites and conformers are taken to be faster than the step. One calculator jumped between all these structures, which is the likely cause of any warning on its trajectory's energy.", "known_errors": ["Against 15 barriers of small molecules on Ru, Rh, Ir and NiAl, derived from measurements (three are those of functionals that match molecular beams, one of them RPBE), the mean absolute error was 0.41 eV (46% of the mean size) in rev-vdW-DF2, 0.50 (55%) in r²SCAN+rVV10, 0.35 (39%) in optB88-vdW and 0.16 (18%) in RPBE. On average rev-vdW-DF2 put the 7 from the gas 0.56 eV (77%) too low, the 5 splittings on the surface 0.29 eV (31%) too low and the 3 recombinations 0.28 eV (22%) too high. In rev-vdW-DF2, 29 differences between them of over 0.2 eV (0.87 on average) were 58% off, and 86% had the right sign. So rev-vdW-DF2 missed our pass mark (0.2 eV and 25%, with differences under 50% off and 85% right in sign). RPBE met it. Trends between faces are barely tested. No measured case had a halogen, a precursor or a large ligand, or was on Mo or a silicide.", "A random 162 steps were searched again on PET-MAD alone, about three times as hard and from another seed. In rev-vdW-DF2 its top was over 0.1 eV lower (about 14% of a typical barrier) in 24, and that much higher in 11. Only 10 of the lower ones were converged saddles that lead to the products, and those were at most 0.5 eV lower.", "As a test of the program alone, VASP made r²SCAN+rVV10 single points on the same structures for 1099 steps of smaller fragments without spin. Its barriers differed from our DFT code's by a mean 0.004 eV (0.6% of their mean size), and by at most 0.03."], "outcome": "The top is a saddle that was converged on DFT's forces, with a negative curvature along its mode. DFT relaxations from its two sides gave the structures before and after it. Those could stop at 0.05 eV/Å, so either may be a shelf and no true minimum.", "top_above_the_reactants_eV": {"rev-vdW-DF2": 0.43, "r²SCAN+rVV10": 0.46, "optB88-vdW": 0.41, "RPBE": 0.53, "range": "0.12 eV, 26% of their mean size (0.05 eV without RPBE)"}, "reaction_energy_eV": {"rev-vdW-DF2": -0.2, "r²SCAN+rVV10": -0.16, "optB88-vdW": -0.25, "RPBE": -0.3, "range": "0.14 eV, 62% of their mean size (0.09 eV without RPBE)", "signs": "agree"}, "rates": {"about": "By transition-state theory, at kT/h over the highest in free energy of the top and the two sides, with no tunnelling, diffusion or count of equivalent paths. Where two fragments meet, a constant is per site, and is to be multiplied by both coverages. The adsorbate's atoms vibrate harmonically on a rigid slab, with imaginary modes and those under 50 cm⁻¹ raised to that, which understates the entropy of what is loosely bound.", "°C": [200, 300, 400], "forward": {"rev-vdW-DF2_zero_point_change_to_the_top_eV": -0.05, "rev-vdW-DF2_prefactor_over_the_top_at_300_°C_per_s": "4.2e+12", "log10_rate_constant_per_s": {"rev-vdW-DF2": [8.5, 9.3, 9.8], "r²SCAN+rVV10": [8.2, 9.0, 9.6], "optB88-vdW": [8.7, 9.4, 9.9], "RPBE": [7.5, 8.4, 9.1], "range": [1.2, 1.0, 0.8], "range_without_RPBE": [0.5, 0.4, 0.3]}}, "backward": {"rev-vdW-DF2_zero_point_change_to_the_top_eV": 0.02, "rev-vdW-DF2_prefactor_over_the_top_at_300_°C_per_s": "5.6e+11", "log10_rate_constant_per_s": {"rev-vdW-DF2": [4.9, 6.0, 6.9], "r²SCAN+rVV10": [5.0, 6.2, 7.0], "optB88-vdW": [4.5, 5.8, 6.6], "RPBE": [2.8, 4.3, 5.4], "range": [2.2, 1.9, 1.6], "range_without_RPBE": [0.5, 0.4, 0.4]}}}, "in_rev-vdW-DF2": {"apart": {"CF2C(O)O*": "O to 1 Ru (×2); C to 1 Ru", "F*": "F to 3 Ru", "CFC(O)O*": "O to 1 Ru; C to 2 Ru"}, "along_the_path": {"before": {"eV_against_the_top_on_the_structures_mesh": -0.43, "parting_C4–F6_Å": 1.37, "bonded": "O to 1 Ru (×2); C to 1 Ru"}, "top": {"eV_against_the_top_on_the_structures_mesh": 0.0, "parting_C4–F6_Å": 1.92, "bonded": "O to 1 Ru (×2); C to 1 Ru (×2); F to 1 Ru"}, "after": {"eV_against_the_top_on_the_structures_mesh": -0.34, "parting_C4–F6_Å": 3.05, "bonded": "O to 1 Ru (×2); C to 1 Ru; F to 1 Ru"}}, "at_the_top": {"bonds_to_the_slab_Å": {"O1–Ru(s)": [2.08], "C2–Ru(s)": [2.51], "O3–Ru(s)": [2.12], "C4–Ru(s)": [1.96], "F6–Ru(s)": [2.09]}, "own_bonds_Å": {"O1–C2": 1.29, "C2–O3": 1.29, "C2–C4": 1.52, "C4–F5": 1.32}, "bader_charge_e": -1.21, "bader_charges_e": {"O1": -1.05, "C2": 1.46, "O3": -1.06, "C4": 0.64, "F5": -0.62, "F6": -0.57}, "work_function_eV": {"clean": 5.3, "with_it": 5.66}, "d_band_centre_of_the_bonded_atoms_when_clean_eV": -1.46, "largest_move_of_a_slab_atom_Å": 0.07, "wavenumbers_cm-1": "291i 97 111 131 208 253 265 295 331 356 427 539 601 676 880 1153 1216 1344", "structure_Å": "O1 0.00 0.00 2.07; C2 1.17 -0.53 2.08; O3 1.39 -1.81 2.13; C4 2.42 0.33 1.96; F5 3.19 0.43 3.02; F6 1.66 2.09 2.07; Ru(s) -0.01 0.19 -0.01; Ru(s) 1.42 -2.16 0.04; Ru(s) 2.81 0.23 0.04; Ru(s) 1.42 2.54 0.04"}}, "run_times": ["a search for a fragment's poses with the learned potential PET-MAD (70 atoms): 519 s on 16 vCPUs (AMD EPYC).", "a search for a step's saddles with the learned potential PET-MAD (70 atoms): 1,241 s on 16 vCPUs (Intel Xeon).", "rev-vdW-DF2 search for a saddle and its ends in our DFT code, with the learned potential PET-MAD choosing the steps (70 atoms): 1,476 s on 16 vCPUs (Intel Xeon).", "rev-vdW-DF2 relaxation of a slab in our DFT code (64 atoms): 29 s on 16 vCPUs (AMD EPYC).", "rev-vdW-DF2 single point on a slab in our DFT code, with a search for lower electronic states, 3 runs (64 to 70 atoms): 16 to 310 s each on 16 vCPUs (AMD EPYC).", "r²SCAN+rVV10 single point on a slab in our DFT code, with a search for lower electronic states, 2 runs (64 to 70 atoms): 130 to 165 s each on 16 vCPUs (AMD EPYC).", "optB88-vdW single point on a slab in our DFT code, with a search for lower electronic states, 2 runs (64 to 70 atoms): 32 to 72 s each on 16 vCPUs (AMD EPYC).", "RPBE single point on a slab in our DFT code, with a search for lower electronic states, 2 runs (64 to 70 atoms): 24 to 46 s each on 16 vCPUs (AMD EPYC).", "searches for saddles and their ends with a learned potential, and not DFT (70 atoms): 16 s on one shared H100.", "rev-vdW-DF2 force constants of an adsorbate by finite differences in our DFT code (70 atoms): 559 s on 16 vCPUs (AMD EPYC)."]}